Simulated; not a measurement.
{"formula": "In2TeS4", "space_group": "I4/m", "property": "lattice thermal conductivity", "of": {"temperature_K": 600}, "method": {"name": "the phonons' Boltzmann equation with three-phonon, four-phonon and isotope scattering, and wave-like tunnelling between branches, on forces from r²SCAN+rVV10", "program": "The DFT code, phono3py 4.13 and FourPhonon 1.3, with our own scripts for the force constants", "known_error": "In our test of r²SCAN near 300 K on 7 crystals with such strongly damped phonons, it was typically a factor of 1.4 from the measured value, and mostly too low."}, "notes": ["The crystal is taken as perfectly ordered, and any mixing of its elements on one kind of site, as in a solid solution, would usually lower the conductivity, and greatly if their masses differ widely.", "The conductivity is a mean over directions, for the perfect lattice as it is at 0 K, whether or not that survives to this temperature.", "The force constants were fitted to the forces in 148 randomly displaced supercells, with Born charges found by perturbation theory with r²SCAN.", "The strongest bonds set the cubic forces' share, which says little of a loosely held atom.", "The carriers' medians are weighted by the heat that each mode carries, and that of the free path needn't be the product of the other two. These medians follow whichever modes still carry the heat, so more scattering can raise them.", "Branches are counted from the lowest at each wavevector.", "The phonons' mesh has 1,782 wavevectors, and a listed mode's share of the heat is that of all its equivalent wavevectors together. The modes nearest Γ also stand for the longer waves that the mesh misses, so their shares, and those of the lowest frequencies, depend on the mesh. The four-phonon rates are sampled at random, so the lifetime and share of a mode that is scattered mostly that way can be far off.", "Tunnelling between branches is in the conductivity, and is left out of the shares of the heat and of the medians.", "The grains' walls are taken to scatter every phonon. The values by axis within one grain have the bulk crystal's tunnelling.", "Wavevectors q are in the reciprocal axes of the conventional cell.", "The values leave out spin–orbit coupling.", "The remaining notes are on the crystal's structure and ground state.", "The gap in r²SCAN+rVV10 is typically 20 to 30% too narrow, by our tests."], "caution": "Some of these results are doubtful; see the notes after them.", "structure": {"cell": {"a": 7.276, "c": 6.757}, "sites": [["In", "4d", 0, 0.5, 0.25], ["Te", "2a", 0, 0, 0], ["S", "8h", 0.1811, 0.3242, 0]], "relaxed_in": "r²SCAN+rVV10", "starting_structure": "a calculated one from the Alexandria database"}, "values": {"conductivity_W_per_m_K": 2.0, "conductivity_by_axis_W_per_m_K": {"a": 1.9, "b": 1.9, "c": 2.1}, "isotopically_pure_conductivity_W_per_m_K": 2.0, "conductivity_in_100_nm_grains_W_per_m_K": 1.5, "conductivity_by_axis_within_one_100_nm_grain_W_per_m_K": {"a": 1.4, "b": 1.4, "c": 1.5}, "frequency_below_which_heat_is_carried_in_100_nm_grains_cm-1": {"50%": 43, "90%": 113}, "percent_of_heat_by_the_lowest_three_branches_in_100_nm_grains": 63, "lattice_thermal_diffusivity_mm2_per_s": 1.2, "isochoric_heat_capacity_MJ_per_m3_K": 1.59, "heat_carriers": {"median_free_path_nm": 23, "median_speed_km_per_s": 1.9, "median_lifetime_ps": 10, "percent_of_heat_capacity_that_carries_half_the_heat": 1.0}, "frequency_below_which_heat_is_carried_cm-1": {"50%": 36, "90%": 93}, "percent_of_heat_by_frequency_cm-1": {"0 to 20": 22, "20 to 40": 34, "40 to 60": 18, "60 to 80": 12, "80 to 100": 6, "100 to 120": 3, "120 to 140": 2, "over 140": 4}, "percent_of_heat_by_branch": {"1": 22, "2": 27, "3": 23, "4": 3, "5": 9, "6": 4, "7 to 21": 12}, "modes_that_carry_the_most_heat": [{"branch": 2, "at": "q = (1/9, 0, 1/11)", "equivalent_wavevectors": 8, "frequency_cm-1": 17, "speed_km_per_s": 2.5, "lifetime_ps": 60, "percent_of_heat": 3.5}, {"branch": 3, "at": "q = (1/9, 0, 0)", "equivalent_wavevectors": 4, "frequency_cm-1": 18, "speed_km_per_s": 3.4, "lifetime_ps": 52, "percent_of_heat": 3.4}, {"branch": 3, "at": "q = (1/9, 0, 1/11)", "equivalent_wavevectors": 8, "frequency_cm-1": 24, "speed_km_per_s": 3.7, "lifetime_ps": 25, "percent_of_heat": 3.1}, {"branch": 1, "at": "q = (1/9, 0, 0)", "equivalent_wavevectors": 4, "frequency_cm-1": 8, "speed_km_per_s": 1.7, "lifetime_ps": 120, "percent_of_heat": 1.9}, {"branch": 2, "at": "q = (1/9, 1/9, 1/11)", "equivalent_wavevectors": 8, "frequency_cm-1": 20, "speed_km_per_s": 2.3, "lifetime_ps": 41, "percent_of_heat": 1.8}, {"branch": 1, "at": "q = (1/9, 1/9, 1/11)", "equivalent_wavevectors": 8, "frequency_cm-1": 18, "speed_km_per_s": 2.3, "lifetime_ps": 40, "percent_of_heat": 1.7}, {"branch": 3, "at": "q = (0, 0, 1/11)", "equivalent_wavevectors": 2, "frequency_cm-1": 21, "speed_km_per_s": 4.5, "lifetime_ps": 34, "percent_of_heat": 1.6}, {"branch": 3, "at": "q = (1/9, 1/9, 1/11)", "equivalent_wavevectors": 8, "frequency_cm-1": 26, "speed_km_per_s": 3.2, "lifetime_ps": 20, "percent_of_heat": 1.6}], "heat_capacity_weighted_anharmonic_linewidth_percent_of_frequency": 6.6, "cubic_forces_at_classical_thermal_displacements_percent_of_harmonic": 25, "four_phonon_percent_of_heat_carrying_phonons_scattering": 17, "tunnelling_percent_of_conductivity": 9}, "ground_state": {"method": "r²SCAN+rVV10", "program": "dft", "energy_above_hull_meV_per_atom": 48, "magnetic_order": "none"}, "notes_on_the_results": {"notes": ["The conductivity would be 21% higher without four-phonon scattering, and unchanged in the relaxation-time approximation.", "Our own correction for the longest sound waves, which phono3py's mesh samples poorly, gives 9% of the conductivity.", "Tunnelling isn't calculated again for the mean values without four-phonon scattering, with one isotope of each element and in grains, but is held at 0.17 W/(m K).", "By the fitted force constants, the lowest optical mode at Γ is 60 cm⁻¹, moving the atoms mostly perpendicular to c, with 88% of its kinetic energy on In and 12% on S; and the lowest mode of the waves that double the cell, at q = (1/2, 0, 1/2), is 36 cm⁻¹, moving the atoms mostly perpendicular to c, with 50% of its kinetic energy on In, 34% on Te and 15% on S. Under 40 cm⁻¹ the fit can be off by tens of cm⁻¹, and can hide a weak instability.", "At 600 K its phonons are strongly damped. Heat then also shifts their frequencies, which is left out, and can change the value by a third or more.", "A separate calculation of its harmonic spectrum, by frozen waves, found no imaginary mode at its own wavevectors."]}, "run_times": {"this_property": ["Drawing of randomly displaced supercells: 1 s on 4 vCPUs (AMD EPYC).", "r²SCAN+rVV10 single point, 76 runs: from 6 s (21 atoms, 12 k-points) to 69 s (21 atoms, 36 k-points) on 4 vCPUs, summing to 21 min.", "r²SCAN+rVV10 single point, 76 runs: from 5 s (28 atoms, 12 k-points) to 13 s (35 atoms, 12 k-points) on 16 vCPUs, summing to 10 min.", "r²SCAN DFPT permittivity and Born charges with their ground state (7 atoms, 96 k-points, further k-points of its own for the field's response): 15 s on 16 vCPUs (Intel Xeon).", "phono3py and FourPhonon, phonon Boltzmann transport with three-phonon scattering and randomly sampled four-phonon processes, after a fit of force constants to given forces (7 atoms, 1,782 three-phonon q-points): 4.8 min on 16 vCPUs (Intel Xeon).", "Together these used 5.6 vCPU-hours."]}}